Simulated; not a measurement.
{"formula": "CaNb2S4", "space_group": "Pbcm", "property": "refractive index and optical absorption", "method": {"name": "r²SCAN by independent particles, moved to HSE06's gap, without excitons, local fields, phonons or spin–orbit coupling", "program": "dft", "known_error": "In our tests on 54 crystals with direct gaps over 1.2 eV, it missed the refractive index measured below the gap by 3% on average, while Abbe numbers were about a quarter too high, and absorption near the edge was often only half the measured."}, "notes": ["The onsets share the error of HSE06's gap. In our tests on 150 semiconductors to which it gave 1 to 4 eV, HSE06 missed the measured gap by 0.3 eV on average, and was up to about 1 eV too narrow in ionic ones.", "Coordinates of k are in the reciprocal axes of the conventional cell."], "structure": {"cell": {"a": 5.851, "b": 14.197, "c": 6.751}, "sites": [["Ca", "4d", 0.1826, 0.0025, 0.25], ["Nb", "4c", 0.3366, 0.25, 0], ["Nb", "4d", 0.1689, 0.7499, 0.25], ["S", "4d", 0.4949, 0.6401, 0.25], ["S", "4d", 0.5025, 0.8601, 0.25], ["S", "8e", 0.0002, 0.1397, 0.5006]], "relaxed_in": "r²SCAN", "starting_structure": "a guess, made by putting other elements into another crystal's structure, and relaxing or resizing it with learned potentials"}, "values": {"refractive_index_at_long_wavelengths": 3.23, "electronic_permittivity": 10.5, "refractive_index_at_589_nm": 4.48, "refractive_index_at_589_nm_by_polarisation": {"along a": 5.25, "along b": 3.13, "along c": 5.07}, "birefringence_at_long_wavelengths": 0.718, "birefringence_at_589_nm": 2.115, "abbe_number": null, "onset_of_direct_absorption_at_1_per_μm_eV": 1.79, "onset_above_band_gap_eV": 0.68, "onset_of_direct_absorption_at_10_per_μm_eV": 2.05, "direct_absorption_at_589_nm_per_μm": 15, "efficiency_of_an_ideal_solar_cell_0.5_μm_thick_by_direct_absorption_percent": 15.9}, "ground_state": {"method": "r²SCAN", "program": "dft", "energy_above_hull_meV_per_atom": 0, "magnetic_order": "none"}, "notes_on_the_results": {"notes": ["Every transition is moved up by 0.37 eV, which makes the least direct gap 1.50 eV, as in HSE06. The band gap in HSE06 is 1.11 eV, and without phonons nothing is absorbed between the two.", "The transition across r²SCAN's least direct gap, at a point near k = (0, 0, 0.15), is forbidden or nearly so: its Kane energy 2|p|²/m is under 0.01 eV. The first transition at that point whose mean Kane energy is 1 eV or more lies 0.67 eV higher.", "Some polarisation reaches 1 per μm at 1.76 eV, and at 2.12 eV all of them do, a spread of 0.36 eV. By axis, it is first reached at 1.76 eV along a, 2.12 eV along b and 1.78 eV along c.", "Up to 8 eV, the mean ε₂, smoothed, has peaks of 13 at 2.7 eV and 11 at 5.3 eV.", "Light of 589 nm lies above the direct gap, so the index there is the real part of a complex one, which we haven't tested and which can change fast with the wavelength. The mean index doesn't rise from 656 nm to 486, where it is 4.09 and 3.78, so it has no Abbe number.", "The mean indices, the absorption, its onsets and the efficiency are from n and k averaged over the three principal polarisations, whose permittivities are the eigenvalues of the complex tensor. The electronic permittivity is the mean of those eigenvalues in the static limit, and so needn't be the mean index squared. At 589 nm the three polarisations have indices of 3.13, 5.07 and 5.25, and coefficients 4πk/λ of 0.83, 22 and 21 per μm. Where the polarisations differ much, a real film or powder can be far from their mean, depending on its grains' size and orientation.", "Sunlight (AM1.5G) offers 44.0 mA/cm² above the band gap of 1.11 eV, of which a film 500 nm thick on a mirror, with no reflection at its front, absorbs 21.6 by direct transitions. With only the radiative loss of a perfect absorber with that gap, a film's efficiency would be 15.9%. With so indirect a gap a real film also absorbs with a phonon's help, as silicon does, and could be far more efficient.", "The remaining notes are on the crystal's structure and ground state.", "At its size, the gap in r²SCAN is typically 20 to 40% too narrow, by our tests, and can be under half the real one."]}, "run_times": {"this_property": ["HSE06 single point with band energies (28 atoms, 24 k-points, bands at 7 k-points): 55 s on 32 vCPUs (AMD EPYC).", "HSE06 single point (28 atoms, 24 k-points): 1.9 min on 32 vCPUs (AMD EPYC).", "r²SCAN single point with independent-particle optics, 2 runs (28 atoms, 60 k-points): 26 s (1 k-point for the optics, 99 empty bands) and 14 min (168 empty bands) on 16 vCPUs (AMD EPYC).", "Together these used 5.4 vCPU-hours."]}}